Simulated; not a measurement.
{"material": "amorphous SiO₂/largely crystalline HfO₂ with an oxide layer of 75% Ce and 25% Lu", "family": "dipole layers between amorphous silica and largely crystalline hafnia", "design": {"dopant": "Lu", "codopant": "Ce", "share": 75}, "added_cations_1e14_per_cm2": {"Ce": 5.44, "Lu": 1.81}, "method": "Learned potentials made this structure. NEP89 quenched the two films, and PET-MAD relaxed them, and then, with every mass set to 25 u, melted the middle of the stack at 5000 K, held it at 3200 K for 4.5 ps, cooled it to 1400 K in 9 ps and then to 100 K, and relaxed it. r²SCAN at 500 eV (PAW, Γ point, dipole correction) then relaxed it for up to 12 steps, towards 0.12 eV/Å. Atoms tagged 0 stayed where the potentials put them, and those tagged 2 moved as one body. The undoped stacks' and crystalline oxides' values were calculated beforehand in the DFT code, with the same PAW files. A threshold shift is the vacuum step of a blank, which is the same stack with a layer of HfO₂, less this stack's.", "check_against_measurements": "This method missed its check: for six elements, differences between mean shifts were 0.32 V off, where 0.25 was allowed and predicting no change gives 0.44. That supports a large change's direction, and not its size. The other quantities are unchecked. No measured shift was compared for Ce. No measured shift was compared for Lu.", "limits": "There is no silicon channel, gate metal or fixed charge, and the layer was put at the interface by hand. The potentials have no explicit long-range electrostatics. PET-MAD's energies favour large dipoles more than r²SCAN's do, so it probably exaggerates differences between layers. The slab's free faces can set its gap. The melt's height is fixed by an assumed volume for each oxide, which the added thickness mostly repeats.", "note": "This is one small glass. Its step scatters from glass to glass by 0.6 to 1.2 V, depending on the layer, so only the mean of many is a prediction. A state's shares are as the DFT code divides it among the atoms, and another division would give other shares.", "zero_of_the_shifts": "The blank only adds HfO₂ to HfO₂, which should shift nothing, yet its vacuum step lies 0.26 ± 0.05 V from that of the stack with no layer, for an unknown cause. So the zero of these shifts is unsure by about that much, and those from the blank were mostly more negative than the measured ones.", "threshold_shift_of_all_cells_V": {"mean": -0.427, "standard_error": 0.062, "cells": 127, "mean_from_the_stack_with_no_layer": -0.159}, "r2SCAN": {"vacuum_step_hafnia_less_silica_eV": -1.848, "slab_gap_eV": 1.634, "highest_filled_state_shares": {"O": 0.92, "Si": 0.03, "Hf": 0.0, "Ce": 0.02, "Lu": 0.04}, "lowest_empty_state_shares": {"O": 0.03, "Si": 0.0, "Hf": 0.0, "Ce": 0.97, "Lu": 0.0}, "threshold_shift_V": 0.42, "largest_force_left_eV_per_angstrom": 0.588, "dopants": {"Ce": {"effective_coordination_number": 4.77, "oxygen_bond_angstrom": 2.228, "share_of_its_oxygens_on_Si": 0.5, "share_of_its_oxygens_on_Hf": 0.27}, "Lu": {"effective_coordination_number": 4.81, "oxygen_bond_angstrom": 2.179, "share_of_its_oxygens_on_Si": 0.3, "share_of_its_oxygens_on_Hf": 0.2}}, "Si_O_Si_bridges": 43, "oxygens_on_one_Si": 11, "O_O_bonds": 0}, "structure_from_the_learned_potentials": {"cell_angstrom": [10.5, 10.5, 30.0], "elements": "O Si Si Si O O O Si O O O Si Si O Si O Si Si Si O Si O O Si O O O Si Si O O O O O Si O O Si O O Si O O O O Si O O Si O O O O Si O Si O O O Si Si O O Si O O O O O O O O O O O O O O O Hf O O O Hf O O O Hf O O Hf O Hf O O O O Hf O O O Hf O O Hf O O Hf Hf Hf O O O Hf O Hf O O O O O Hf Hf Hf Hf O O O Hf Hf O O Hf O O O Hf Hf Hf O Hf O O O O O O O Ce Ce O O Lu O Lu O Ce Ce O O O O Ce O O Ce O", "tags": "00111100000110111001000110100110001110100111110011010100111110001101111012212111111212121221211121122221122121122121221212122111122212221121222111111111111111111111111", "positions_angstrom": [[3.377, 3.662, 6.161], [4.443, 4.417, 7.145], [7.251, 6.703, 9.261], [1.457, 2.204, 11.395], [8.019, 9.603, 11.921], [1.372, 6.276, 12.077], [4.053, 10.207, 8.61], [3.452, 9.07, 7.607], [10.32, 10.194, 5.975], [0.429, 7.787, 7.258], [9.6, 4.135, 7.473], [3.85, 8.584, 12.44], [4.799, 10.15, 10.106], [0.727, 4.237, 5.518], [6.437, 8.345, 17.28], [2.174, 1.373, 12.555], [0.955, 7.807, 11.621], [1.226, 7.245, 8.607], [0.24, 4.218, 8.591], [9.532, 9.493, 14.24], [5.361, 7.169, 7.09], [0.87, 9.965, 8.43], [9.397, 2.346, 5.484], [7.884, 9.479, 10.299], [4.684, 0.901, 11.096], [4.699, 8.564, 6.703], [4.97, 3.057, 14.259], [9.644, 3.925, 5.886], [10.428, 0.563, 9.105], [2.016, 8.819, 12.287], [0.768, 1.311, 10.241], [4.219, 6.012, 7.022], [7.773, 5.666, 8.117], [6.551, 6.678, 6.098], [9.482, 3.904, 11.519], [6.922, 5.75, 10.495], [10.013, 3.92, 9.98], [0.819, 9.331, 6.93], [8.254, 4.338, 17.452], [2.749, 7.837, 8.445], [1.814, 3.294, 6.364], [9.059, 10.429, 9.692], [0.172, 2.942, 12.174], [1.151, 3.904, 15.795], [3.534, 7.062, 13.166], [2.883, 5.768, 12.425], [6.019, 4.172, 6.753], [0.948, 5.666, 8.703], [6.633, 4.555, 11.53], [6.409, 9.908, 9.822], [9.992, 1.498, 7.852], [1.682, 8.955, 15.815], [1.41, 1.772, 5.954], [3.914, 4.033, 10.293], [2.364, 9.515, 6.479], [7.235, 5.285, 6.608], [5.557, 8.138, 12.499], [7.89, 3.498, 11.541], [0.756, 7.833, 10.028], [8.819, 8.705, 13.017], [6.292, 7.033, 13.369], [4.112, 3.984, 8.67], [5.928, 7.349, 8.617], [10.37, 1.303, 6.27], [3.584, 5.489, 10.979], [0.041, 9.281, 18.738], [1.483, 3.366, 7.962], [5.327, 3.682, 11.063], [4.023, 8.919, 10.841], [7.836, 7.525, 13.569], [2.609, 3.144, 10.711], [8.346, 4.826, 5.491], [10.389, 1.345, 18.787], [3.406, 5.229, 22.698], [10.405, 10.478, 22.695], [8.71, 1.307, 20.816], [6.905, 7.756, 22.508], [5.388, 3.798, 19.957], [6.399, 5.412, 12.918], [3.424, 7.966, 20.367], [3.237, 4.084, 18.638], [1.7, 3.831, 20.668], [8.556, 3.763, 20.348], [10.406, 3.755, 24.084], [1.661, 9.127, 20.683], [8.654, 2.461, 24.455], [10.439, 6.568, 18.853], [1.656, 1.092, 22.978], [3.435, 1.289, 18.823], [5.155, 7.714, 24.464], [3.406, 3.754, 24.081], [5.263, 7.232, 17.523], [5.158, 1.091, 22.978], [7.003, 8.938, 18.724], [1.607, 6.578, 20.872], [9.513, 5.206, 12.436], [3.404, 2.502, 22.495], [8.694, 10.468, 19.038], [5.118, 1.373, 20.83], [1.66, 4.901, 24.515], [3.406, 10.476, 22.692], [8.656, 6.347, 22.995], [1.655, 2.461, 24.449], [5.092, 6.617, 20.815], [1.655, 5.276, 19.263], [8.656, 10.158, 24.512], [10.407, 5.231, 22.703], [6.886, 7.728, 20.414], [10.405, 9.011, 24.091], [1.667, 0.003, 19.208], [3.221, 6.571, 18.908], [5.156, 2.46, 24.45], [10.398, 2.506, 22.497], [8.814, 5.299, 19.1], [5.156, 4.9, 24.514], [10.409, 7.965, 20.394], [10.397, 7.758, 22.509], [8.653, 7.715, 24.47], [8.695, 10.166, 17.077], [6.904, 2.504, 22.496], [6.879, 1.126, 18.894], [8.655, 1.094, 22.981], [6.878, 2.485, 20.401], [5.158, 6.343, 22.992], [6.907, 3.753, 24.083], [8.659, 9.055, 20.524], [5.17, 9.128, 20.413], [5.475, 9.644, 16.927], [5.061, 10.44, 18.876], [3.406, 9.009, 24.087], [6.908, 5.229, 22.7], [1.657, 10.156, 24.509], [10.424, 2.66, 20.35], [5.155, 10.156, 24.51], [1.653, 7.715, 24.462], [8.658, 4.902, 24.516], [4.968, 5.427, 18.609], [3.501, 2.739, 20.246], [6.906, 9.009, 24.09], [1.639, 1.325, 20.774], [1.656, 6.344, 22.992], [6.907, 10.476, 22.695], [3.404, 7.754, 22.507], [8.718, 6.571, 20.865], [2.994, 6.084, 15.942], [8.167, 7.944, 9.75], [0.264, 1.141, 15.783], [3.891, 9.702, 13.686], [9.816, 8.593, 16.302], [1.423, 0.208, 14.47], [6.952, 6.125, 19.09], [5.696, 6.822, 14.874], [10.02, 2.938, 16.687], [5.458, 4.549, 16.871], [4.27, 1.31, 13.114], [7.69, 7.609, 16.562], [0.26, 5.105, 14.188], [3.512, 3.662, 15.488], [10.062, 6.664, 15.44], [3.264, 9.304, 18.714], [0.071, 3.998, 18.706], [9.998, 7.981, 12.218], [3.674, 7.86, 15.74], [2.634, 4.576, 13.473], [8.966, 3.99, 15.034], [7.262, 5.209, 15.732], [3.016, 1.557, 15.08]]}, "structure_after_r2SCAN": {"cell_angstrom": [10.5, 10.5, 30.0], "elements": "O Si Si Si O O O Si O O O Si Si O Si O Si Si Si O Si O O Si O O O Si Si O O O O O Si O O Si O O Si O O O O Si O O Si O O O O Si O Si O O O Si Si O O Si O O O O O O O O O O O O O O O Hf O O O Hf O O O Hf O O Hf O Hf O O O O Hf O O O Hf O O Hf O O Hf Hf Hf O O O Hf O Hf O O O O O Hf Hf Hf Hf O O O Hf Hf O O Hf O O O Hf Hf Hf O Hf O O O O O O O Ce Ce O O Lu O Lu O Ce Ce O O O O Ce O O Ce O", "tags": "00111100000110111001000110100110001110100111110011010100111110001101111012212111111212121221211121122221122121122121221212122111122212221121222111111111111111111111111", "positions_angstrom": [[3.377, 3.662, 6.161], [4.443, 4.417, 7.145], [7.242, 6.683, 9.254], [1.513, 2.133, 11.38], [8.005, 9.506, 11.878], [1.37, 6.128, 12.07], [4.053, 10.207, 8.61], [3.452, 9.07, 7.607], [10.32, 10.194, 5.975], [0.429, 7.787, 7.258], [9.6, 4.135, 7.473], [4.034, 8.401, 12.444], [4.816, 10.063, 10.067], [0.727, 4.237, 5.518], [6.384, 7.386, 16.816], [2.234, 1.306, 12.537], [0.906, 7.648, 11.615], [1.226, 7.245, 8.607], [0.24, 4.218, 8.591], [9.804, 9.367, 13.976], [5.361, 7.169, 7.09], [0.87, 9.965, 8.43], [9.397, 2.346, 5.484], [7.899, 9.44, 10.242], [4.688, 0.854, 10.991], [4.699, 8.564, 6.703], [5.377, 2.913, 14.172], [9.644, 3.925, 5.886], [10.428, 0.563, 9.105], [1.912, 8.675, 12.346], [0.783, 1.26, 10.252], [4.219, 6.012, 7.022], [7.773, 5.666, 8.117], [6.551, 6.678, 6.098], [9.462, 3.803, 11.469], [6.909, 5.736, 10.512], [10.007, 3.874, 9.958], [0.819, 9.331, 6.93], [8.064, 3.32, 17.09], [2.749, 7.837, 8.445], [1.814, 3.294, 6.364], [9.063, 10.421, 9.697], [0.19, 2.863, 12.12], [1.098, 3.378, 15.666], [3.564, 6.924, 13.152], [2.896, 5.645, 12.385], [6.019, 4.172, 6.753], [0.948, 5.666, 8.703], [6.649, 4.52, 11.519], [6.424, 9.862, 9.78], [9.992, 1.498, 7.852], [1.741, 8.605, 15.778], [1.41, 1.772, 5.954], [3.925, 3.993, 10.276], [2.364, 9.515, 6.479], [7.235, 5.285, 6.608], [5.674, 7.934, 12.595], [7.864, 3.409, 11.474], [0.792, 7.82, 10.033], [8.878, 8.603, 12.896], [6.432, 6.93, 13.566], [4.112, 3.984, 8.67], [5.928, 7.349, 8.617], [10.37, 1.303, 6.27], [3.589, 5.454, 10.93], [-0.172, 8.366, 18.302], [1.483, 3.366, 7.962], [5.317, 3.664, 11.105], [4.134, 8.789, 10.864], [7.93, 7.573, 13.78], [2.628, 3.09, 10.675], [8.346, 4.826, 5.491], [10.258, 0.4, 18.474], [3.262, 4.276, 22.297], [10.26, 9.525, 22.294], [8.543, 0.387, 20.436], [6.76, 6.804, 22.107], [5.195, 2.89, 19.689], [6.533, 5.338, 12.979], [3.266, 7.074, 19.992], [3.107, 3.195, 18.261], [1.552, 2.905, 20.287], [8.412, 2.851, 19.964], [10.262, 2.802, 23.683], [1.506, 8.217, 20.215], [8.51, 1.508, 24.054], [10.299, 5.616, 18.48], [1.511, 0.139, 22.577], [3.309, 0.352, 18.442], [5.01, 6.761, 24.062], [3.262, 2.801, 23.68], [5.19, 6.427, 17.452], [5.013, 0.138, 22.577], [6.873, 8.108, 18.338], [1.461, 5.659, 20.491], [9.48, 5.068, 12.434], [3.26, 1.55, 22.094], [8.514, 9.597, 18.708], [4.977, 0.428, 20.437], [1.515, 3.949, 24.114], [3.261, 9.523, 22.291], [8.511, 5.394, 22.594], [1.51, 1.508, 24.048], [4.917, 5.688, 20.42], [1.495, 4.361, 18.888], [8.511, 9.205, 24.111], [10.262, 4.278, 22.301], [6.769, 6.848, 20.001], [10.26, 8.058, 23.69], [1.516, -0.896, 18.746], [3.032, 5.702, 18.539], [5.011, 1.507, 24.049], [10.254, 1.554, 22.096], [8.648, 4.374, 18.685], [5.012, 3.948, 24.112], [10.248, 7.032, 19.981], [10.252, 6.805, 22.108], [8.508, 6.762, 24.069], [8.477, 9.566, 16.706], [6.76, 1.552, 22.094], [6.719, 0.269, 18.533], [8.51, 0.141, 22.58], [6.727, 1.617, 20.028], [5.013, 5.39, 22.59], [6.762, 2.8, 23.682], [8.515, 8.139, 20.172], [5.032, 8.202, 20.072], [5.376, 8.76, 16.593], [4.993, 9.528, 18.56], [3.261, 8.057, 23.686], [6.763, 4.277, 22.299], [1.512, 9.204, 24.108], [10.28, 1.734, 19.972], [5.01, 9.203, 24.109], [1.508, 6.762, 24.061], [8.513, 3.95, 24.115], [4.819, 4.601, 18.463], [3.335, 1.792, 19.864], [6.761, 8.056, 23.688], [1.528, 0.386, 20.368], [1.511, 5.391, 22.591], [6.762, 9.523, 22.294], [3.259, 6.801, 22.106], [8.597, 5.657, 20.47], [2.951, 5.441, 15.798], [8.188, 7.91, 9.714], [0.459, 0.557, 15.692], [3.963, 9.629, 13.524], [9.641, 8.079, 15.938], [1.594, -0.243, 14.253], [6.816, 5.159, 18.825], [5.792, 6.719, 15.052], [9.937, 2.254, 16.339], [5.303, 3.802, 16.691], [4.398, 1.206, 12.997], [7.836, 6.674, 16.483], [0.367, 4.666, 14.032], [3.429, 3.256, 15.468], [10.525, 6.331, 15.177], [3.166, 8.369, 18.282], [-0.079, 3.07, 18.355], [9.861, 7.674, 12.038], [3.483, 7.351, 15.974], [2.719, 4.35, 13.326], [8.942, 3.371, 14.699], [6.968, 4.034, 15.254], [3.254, 1.291, 14.957]]}, "run_times": ["melt and quench of 2 cells with the learned potential PET-MAD, 64 runs (167 atoms): 2,022 to 11,481 s each on 4 vCPUs (AMD EPYC, Intel Xeon).", "r²SCAN relaxation, 128 runs (167 atoms): 419 to 11,751 s each on 16 vCPUs (AMD EPYC, Intel Xeon).", "HSE06 single point, 4 runs (167 atoms): 603 to 1,278 s each on 16 vCPUs (AMD EPYC, Intel Xeon)."]}